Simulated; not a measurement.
{"formula": "Ni3As2Se2", "space_group": "C2/m", "property": "Bader charges", "method": {"name": "r²SCAN, with Bader's analysis of the density", "program": "our DFT code", "known_error": "In our tests on over 100 crystals, our DFT code's and VASP's mean charges of an element differed by 0.01 e in the median, and by about 0.3 e at most, in perchlorates, where our DFT code's match a calculation with all the electrons."}, "notes": ["A Bader charge is not an oxidation state: in a salt it's usually smaller, and in an alloy it also counts how the atoms share the space.", "Our own script averages the atoms' charges, and gives any maximum of the density on a bond between two like atoms of a non-metal or metalloid to those atoms.", "Electrons between the atoms, as in an electride, count as an atom's unless the density has a maximum there."], "values": {"mean_charges_e": {"Ni": 0.28, "As": -0.08, "Se": -0.33}, "mean_basin_volumes_Å3": {"Ni": 11.0, "As": 18.4, "Se": 20.7}}, "structure": {"cell": {"a": 11.514, "b": 3.615, "c": 6.191, "beta": 120.53}, "sites": [["Ni", "2a", 0, 0, 0], ["Ni", "4i", 0.263, 0, 0.2785], ["As", "4i", 0.358, 0, 0.0138], ["Se", "4i", 0.1156, 0, 0.4538]], "relaxed_in": "r²SCAN", "starting_structure": "a calculated one from the Alexandria database"}, "ground_state": {"method": "r²SCAN", "program": "our DFT code", "energy_above_hull_meV_per_atom": 47, "magnetic_order": "none"}, "run_times": {"this_property": ["Our DFT code, r²SCAN single point with Bader charges (7 atoms, 864 k-points): 15 s on 16 vCPUs (AMD EPYC)."]}}